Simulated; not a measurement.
{"series": "Core levels after adsorption of Mo(NMe2)4 on Ru(0001)", "what_changes": "how the surface is ended", "about": "These values are gathered from the members' own records, and the series may have further members that aren't given here. A pair of members is compared in the methods that have both. The methods disagree on it if two put it in opposite orders, each by more than any stated margin, and it's otherwise too close to tell if one is within that margin. Signs are counted likewise. A percentage is null where the mean size is within the margin. Agreement between methods doesn't show that they're right.", "quantities": [{"quantity": "Mo 3d5/2 binding energy from the Fermi level, in eV", "methods_and_checks": ["Plane-wave PAW DFT in VASP 6.6.1, as the difference of total energies with and without a core hole, corrected on a surface for the hole's periodic images. Each functional takes the same structure, which r²SCAN+rVV10 in our DFT code relaxed, mostly from a learned potential's proposal. Each element's binding energies are tied to one measured line, so the functionals' agreement on their size shows little, and it's their changes between members that test them. The runs have a frozen core, and on our test molecules r²SCAN's 2p shifts of Al, Si, P and S were on average 6 to 7% larger than all-electron PySCF's, by up to 0.6 eV, and some metals' were off by as large a share or more. A small shift whose initial- and final-state parts nearly cancel can be off by a larger one. A member with unlike atoms of an element gives the sort that its note names. Unless the quantity names an element, that atom can be of another element from one member to the next, as the one that binds comes first. Outside metals each face has its own zero, its vacuum level, so a change of binding energy between faces includes that of their potentials, and spectra wouldn't show it as it stands. Members can differ in their site and coverage, and their own records have the known errors."], "members": [{"member": "bare Ru(0001)", "note": "3d5/2 of Mo in Mo(NMe2)4, bonded to 4 N, and to 3 Ru of the surface; its sort is unchecked against measurements", "r²SCAN": 228.82, "RPBE": 228.72, "PBEsol": 228.7}, {"member": "Ru(0001), with a quarter layer of O in hcp hollows (2×2)", "note": "3d5/2 of Mo in Mo(NMe2)4, bonded to 4 N, and to O and Ru of the surface; its own record has a doubt; its sort is unchecked against measurements", "r²SCAN": 229.0, "RPBE": 228.88, "PBEsol": 228.88}], "agreement": {"margin": 0.1, "all methods": {"on_each_member's_sign": {"agree": 2, "disagree": 0}, "on_each_pair's_order": {"agree": 1, "disagree": 0}}, "RPBE against r²SCAN": {"on_each_member's_sign": {"agree": 2, "disagree": 0}, "on_each_pair's_order": {"agree": 1, "disagree": 0}, "mean_difference": -0.11, "mean_absolute_difference_as_percent_of_the_mean_size": 0.0, "mean_absolute_difference_in_changes_between_members_as_percent_of_their_mean_size": 11.1}, "PBEsol against r²SCAN": {"on_each_member's_sign": {"agree": 2, "disagree": 0}, "on_each_pair's_order": {"agree": 1, "disagree": 0}, "mean_difference": -0.12, "mean_absolute_difference_as_percent_of_the_mean_size": 0.1, "mean_absolute_difference_in_changes_between_members_as_percent_of_their_mean_size": 0.0}}}, {"quantity": "shift from free Mo(NMe2)4's Mo bonded to 4 N, in eV", "methods_and_checks": ["Plane-wave PAW DFT in VASP 6.6.1, as the difference of total energies with and without a core hole, corrected on a surface for the hole's periodic images. Each functional takes the same structure, which r²SCAN+rVV10 in our DFT code relaxed, mostly from a learned potential's proposal. Each element's binding energies are tied to one measured line, so the functionals' agreement on their size shows little, and it's their changes between members that test them. The runs have a frozen core, and on our test molecules r²SCAN's 2p shifts of Al, Si, P and S were on average 6 to 7% larger than all-electron PySCF's, by up to 0.6 eV, and some metals' were off by as large a share or more. A small shift whose initial- and final-state parts nearly cancel can be off by a larger one. A member with unlike atoms of an element gives the sort that its note names. Unless the quantity names an element, that atom can be of another element from one member to the next, as the one that binds comes first. Outside metals each face has its own zero, its vacuum level, so a change of binding energy between faces includes that of their potentials, and spectra wouldn't show it as it stands. Members can differ in their site and coverage, and their own records have the known errors."], "members": [{"member": "bare Ru(0001)", "note": "3d5/2 of Mo in Mo(NMe2)4, bonded to 4 N, and to 3 Ru of the surface; counted from free Mo(NMe2)4's Mo bonded to 4 N; its sort is unchecked against measurements", "r²SCAN": 0.37, "RPBE": 0.26, "PBEsol": 0.6}, {"member": "Ru(0001), with a quarter layer of O in hcp hollows (2×2)", "note": "3d5/2 of Mo in Mo(NMe2)4, bonded to 4 N, and to O and Ru of the surface; counted from free Mo(NMe2)4's Mo bonded to 4 N; its own record has a doubt; its sort is unchecked against measurements", "r²SCAN": 0.72, "RPBE": 0.58, "PBEsol": 0.9}], "agreement": {"margin": 0.1, "all methods": {"on_each_member's_sign": {"agree": 2, "disagree": 0}, "on_each_pair's_order": {"agree": 1, "disagree": 0}}, "RPBE against r²SCAN": {"on_each_member's_sign": {"agree": 2, "disagree": 0}, "on_each_pair's_order": {"agree": 1, "disagree": 0}, "mean_difference": -0.125, "mean_absolute_difference_as_percent_of_the_mean_size": 22.9, "mean_absolute_difference_in_changes_between_members_as_percent_of_their_mean_size": 8.6}, "PBEsol against r²SCAN": {"on_each_member's_sign": {"agree": 2, "disagree": 0}, "on_each_pair's_order": {"agree": 1, "disagree": 0}, "mean_difference": 0.205, "mean_absolute_difference_as_percent_of_the_mean_size": 37.6, "mean_absolute_difference_in_changes_between_members_as_percent_of_their_mean_size": 14.3}}}, {"quantity": "N 1s binding energy from the Fermi level, in eV", "methods_and_checks": ["Plane-wave PAW DFT in VASP 6.6.1, as the difference of total energies with and without a core hole, corrected on a surface for the hole's periodic images. Each functional takes the same structure, which r²SCAN+rVV10 in our DFT code relaxed, mostly from a learned potential's proposal. Each element's binding energies are tied to one measured line, so the functionals' agreement on their size shows little, and it's their changes between members that test them. The runs have a frozen core, and on our test molecules r²SCAN's 2p shifts of Al, Si, P and S were on average 6 to 7% larger than all-electron PySCF's, by up to 0.6 eV, and some metals' were off by as large a share or more. A small shift whose initial- and final-state parts nearly cancel can be off by a larger one. A member with unlike atoms of an element gives the sort that its note names. Unless the quantity names an element, that atom can be of another element from one member to the next, as the one that binds comes first. Outside metals each face has its own zero, its vacuum level, so a change of binding energy between faces includes that of their potentials, and spectra wouldn't show it as it stands. Members can differ in their site and coverage, and their own records have the known errors."], "members": [{"member": "bare Ru(0001)", "note": "1s of N in Mo(NMe2)4, bonded to 2 C and Mo, and to Ru of the surface; its sort is unchecked against measurements", "r²SCAN": 398.98, "RPBE": 399.0, "PBEsol": 399.15}, {"member": "Ru(0001), with a quarter layer of O in hcp hollows (2×2)", "note": "1s of N in Mo(NMe2)4, bonded to 2 C and Mo, and to Ru of the surface; its own record has a doubt; its sort is unchecked against measurements", "r²SCAN": 397.79, "RPBE": 397.87, "PBEsol": 398.06}], "agreement": {"margin": 0.1, "all methods": {"on_each_member's_sign": {"agree": 2, "disagree": 0}, "on_each_pair's_order": {"agree": 1, "disagree": 0}}, "RPBE against r²SCAN": {"on_each_member's_sign": {"agree": 2, "disagree": 0}, "on_each_pair's_order": {"agree": 1, "disagree": 0}, "mean_difference": 0.05, "mean_absolute_difference_as_percent_of_the_mean_size": 0.0, "mean_absolute_difference_in_changes_between_members_as_percent_of_their_mean_size": 5.0}, "PBEsol against r²SCAN": {"on_each_member's_sign": {"agree": 2, "disagree": 0}, "on_each_pair's_order": {"agree": 1, "disagree": 0}, "mean_difference": 0.22, "mean_absolute_difference_as_percent_of_the_mean_size": 0.1, "mean_absolute_difference_in_changes_between_members_as_percent_of_their_mean_size": 8.4}}}, {"quantity": "shift from free Mo(NMe2)4's N bonded to 2 C and Mo, in eV", "methods_and_checks": ["Plane-wave PAW DFT in VASP 6.6.1, as the difference of total energies with and without a core hole, corrected on a surface for the hole's periodic images. Each functional takes the same structure, which r²SCAN+rVV10 in our DFT code relaxed, mostly from a learned potential's proposal. Each element's binding energies are tied to one measured line, so the functionals' agreement on their size shows little, and it's their changes between members that test them. The runs have a frozen core, and on our test molecules r²SCAN's 2p shifts of Al, Si, P and S were on average 6 to 7% larger than all-electron PySCF's, by up to 0.6 eV, and some metals' were off by as large a share or more. A small shift whose initial- and final-state parts nearly cancel can be off by a larger one. A member with unlike atoms of an element gives the sort that its note names. Unless the quantity names an element, that atom can be of another element from one member to the next, as the one that binds comes first. Outside metals each face has its own zero, its vacuum level, so a change of binding energy between faces includes that of their potentials, and spectra wouldn't show it as it stands. Members can differ in their site and coverage, and their own records have the known errors."], "members": [{"member": "bare Ru(0001)", "note": "1s of N in Mo(NMe2)4, bonded to 2 C and Mo, and to Ru of the surface; counted from free Mo(NMe2)4's N bonded to 2 C and Mo; its sort is unchecked against measurements", "r²SCAN": 0.96, "RPBE": 0.84, "PBEsol": 1.06}, {"member": "Ru(0001), with a quarter layer of O in hcp hollows (2×2)", "note": "1s of N in Mo(NMe2)4, bonded to 2 C and Mo, and to Ru of the surface; counted from free Mo(NMe2)4's N bonded to 2 C and Mo; its own record has a doubt; its sort is unchecked against measurements", "r²SCAN": -0.07, "RPBE": -0.14, "PBEsol": 0.11}], "agreement": {"margin": 0.1, "all methods": {"on_each_member's_sign": {"agree": 1, "disagree": 1}, "on_each_pair's_order": {"agree": 1, "disagree": 0}}, "RPBE against r²SCAN": {"on_each_member's_sign": {"agree": 1, "disagree": 0, "too_close_to_tell": 1}, "on_each_pair's_order": {"agree": 1, "disagree": 0}, "mean_difference": -0.095, "mean_absolute_difference_as_percent_of_the_mean_size": 18.4, "mean_absolute_difference_in_changes_between_members_as_percent_of_their_mean_size": 4.9}, "PBEsol against r²SCAN": {"on_each_member's_sign": {"agree": 1, "disagree": 0, "too_close_to_tell": 1}, "on_each_pair's_order": {"agree": 1, "disagree": 0}, "mean_difference": 0.14, "mean_absolute_difference_as_percent_of_the_mean_size": 27.2, "mean_absolute_difference_in_changes_between_members_as_percent_of_their_mean_size": 7.8}}}, {"quantity": "C 1s binding energy from the Fermi level, in eV", "methods_and_checks": ["Plane-wave PAW DFT in VASP 6.6.1, as the difference of total energies with and without a core hole, corrected on a surface for the hole's periodic images. Each functional takes the same structure, which r²SCAN+rVV10 in our DFT code relaxed, mostly from a learned potential's proposal. Each element's binding energies are tied to one measured line, so the functionals' agreement on their size shows little, and it's their changes between members that test them. The runs have a frozen core, and on our test molecules r²SCAN's 2p shifts of Al, Si, P and S were on average 6 to 7% larger than all-electron PySCF's, by up to 0.6 eV, and some metals' were off by as large a share or more. A small shift whose initial- and final-state parts nearly cancel can be off by a larger one. A member with unlike atoms of an element gives the sort that its note names. Unless the quantity names an element, that atom can be of another element from one member to the next, as the one that binds comes first. Outside metals each face has its own zero, its vacuum level, so a change of binding energy between faces includes that of their potentials, and spectra wouldn't show it as it stands. Members can differ in their site and coverage, and their own records have the known errors."], "members": [{"member": "bare Ru(0001)", "note": "1s of C in Mo(NMe2)4, bonded to 3 H and N; its sort is unchecked against measurements", "r²SCAN": 285.53, "RPBE": 285.46, "PBEsol": 285.42}, {"member": "Ru(0001), with a quarter layer of O in hcp hollows (2×2)", "note": "1s of C in Mo(NMe2)4, bonded to 3 H and N; its own record has a doubt; its sort is unchecked against measurements", "r²SCAN": 284.92, "RPBE": 284.93, "PBEsol": 284.9}], "agreement": {"margin": 0.1, "all methods": {"on_each_member's_sign": {"agree": 2, "disagree": 0}, "on_each_pair's_order": {"agree": 1, "disagree": 0}}, "RPBE against r²SCAN": {"on_each_member's_sign": {"agree": 2, "disagree": 0}, "on_each_pair's_order": {"agree": 1, "disagree": 0}, "mean_difference": -0.03, "mean_absolute_difference_as_percent_of_the_mean_size": 0.0, "mean_absolute_difference_in_changes_between_members_as_percent_of_their_mean_size": 13.1}, "PBEsol against r²SCAN": {"on_each_member's_sign": {"agree": 2, "disagree": 0}, "on_each_pair's_order": {"agree": 1, "disagree": 0}, "mean_difference": -0.065, "mean_absolute_difference_as_percent_of_the_mean_size": 0.0, "mean_absolute_difference_in_changes_between_members_as_percent_of_their_mean_size": 14.8}}}, {"quantity": "shift from free Mo(NMe2)4's C bonded to 3 H and N, in eV", "methods_and_checks": ["Plane-wave PAW DFT in VASP 6.6.1, as the difference of total energies with and without a core hole, corrected on a surface for the hole's periodic images. Each functional takes the same structure, which r²SCAN+rVV10 in our DFT code relaxed, mostly from a learned potential's proposal. Each element's binding energies are tied to one measured line, so the functionals' agreement on their size shows little, and it's their changes between members that test them. The runs have a frozen core, and on our test molecules r²SCAN's 2p shifts of Al, Si, P and S were on average 6 to 7% larger than all-electron PySCF's, by up to 0.6 eV, and some metals' were off by as large a share or more. A small shift whose initial- and final-state parts nearly cancel can be off by a larger one. A member with unlike atoms of an element gives the sort that its note names. Unless the quantity names an element, that atom can be of another element from one member to the next, as the one that binds comes first. Outside metals each face has its own zero, its vacuum level, so a change of binding energy between faces includes that of their potentials, and spectra wouldn't show it as it stands. Members can differ in their site and coverage, and their own records have the known errors."], "members": [{"member": "bare Ru(0001)", "note": "1s of C in Mo(NMe2)4, bonded to 3 H and N; counted from free Mo(NMe2)4's C bonded to 3 H and N; its sort is unchecked against measurements", "r²SCAN": 0.01, "RPBE": -0.16, "PBEsol": 0.05}, {"member": "Ru(0001), with a quarter layer of O in hcp hollows (2×2)", "note": "1s of C in Mo(NMe2)4, bonded to 3 H and N; counted from free Mo(NMe2)4's C bonded to 3 H and N; its own record has a doubt; its sort is unchecked against measurements", "r²SCAN": -0.45, "RPBE": -0.54, "PBEsol": -0.34}], "agreement": {"margin": 0.1, "all methods": {"on_each_member's_sign": {"agree": 1, "disagree": 0, "too_close_to_tell": 1}, "on_each_pair's_order": {"agree": 1, "disagree": 0}}, "RPBE against r²SCAN": {"on_each_member's_sign": {"agree": 1, "disagree": 0, "too_close_to_tell": 1}, "on_each_pair's_order": {"agree": 1, "disagree": 0}, "mean_difference": -0.13, "mean_absolute_difference_as_percent_of_the_mean_size": 56.5, "mean_absolute_difference_in_changes_between_members_as_percent_of_their_mean_size": 17.4}, "PBEsol against r²SCAN": {"on_each_member's_sign": {"agree": 1, "disagree": 0, "too_close_to_tell": 1}, "on_each_pair's_order": {"agree": 1, "disagree": 0}, "mean_difference": 0.075, "mean_absolute_difference_as_percent_of_the_mean_size": 32.6, "mean_absolute_difference_in_changes_between_members_as_percent_of_their_mean_size": 15.2}}}, {"quantity": "shift from the substrate's own line, of a surface atom that the species has changed, in eV", "methods_and_checks": ["Plane-wave PAW DFT in VASP 6.6.1, as the difference of total energies with and without a core hole, corrected on a surface for the hole's periodic images. Each functional takes the same structure, which r²SCAN+rVV10 in our DFT code relaxed, mostly from a learned potential's proposal. Each element's binding energies are tied to one measured line, so the functionals' agreement on their size shows little, and it's their changes between members that test them. The runs have a frozen core, and on our test molecules r²SCAN's 2p shifts of Al, Si, P and S were on average 6 to 7% larger than all-electron PySCF's, by up to 0.6 eV, and some metals' were off by as large a share or more. A small shift whose initial- and final-state parts nearly cancel can be off by a larger one. A member with unlike atoms of an element gives the sort that its note names. Unless the quantity names an element, that atom can be of another element from one member to the next, as the one that binds comes first. Outside metals each face has its own zero, its vacuum level, so a change of binding energy between faces includes that of their potentials, and spectra wouldn't show it as it stands. Members can differ in their site and coverage, and their own records have the known errors."], "members": [{"member": "bare Ru(0001)", "note": "3d5/2 of surface Ru bonded to 9 Ru, and to N and Mo of the species; its sort is unchecked against measurements", "r²SCAN": -0.01, "RPBE": -0.02, "PBEsol": -0.01}, {"member": "Ru(0001), with a quarter layer of O in hcp hollows (2×2)", "note": "3d5/2 of surface Ru bonded to 9 Ru, and to N of the species; its own record has a doubt; its sort is unchecked against measurements", "r²SCAN": -0.32, "RPBE": -0.3, "PBEsol": -0.27}], "agreement": {"margin": 0.1, "all methods": {"on_each_member's_sign": {"agree": 1, "disagree": 0, "too_close_to_tell": 1}, "on_each_pair's_order": {"agree": 1, "disagree": 0}}, "RPBE against r²SCAN": {"on_each_member's_sign": {"agree": 1, "disagree": 0, "too_close_to_tell": 1}, "on_each_pair's_order": {"agree": 1, "disagree": 0}, "mean_difference": 0.005, "mean_absolute_difference_as_percent_of_the_mean_size": 9.1, "mean_absolute_difference_in_changes_between_members_as_percent_of_their_mean_size": 9.7}, "PBEsol against r²SCAN": {"on_each_member's_sign": {"agree": 1, "disagree": 0, "too_close_to_tell": 1}, "on_each_pair's_order": {"agree": 1, "disagree": 0}, "mean_difference": 0.025, "mean_absolute_difference_as_percent_of_the_mean_size": 15.2, "mean_absolute_difference_in_changes_between_members_as_percent_of_their_mean_size": 16.1}}}]}